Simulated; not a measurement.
{"formula": "Cs2RbAs2Cl9", "space_group": "P-3m1", "property": "spin–orbit splittings at the band edges", "method": {"name": "r²SCAN with spin–orbit coupling", "program": "dft", "known_error": "In our tests on 11 semiconductors with no atom heavier than tellurium, r²SCAN's split-off energies were typically 5% under the measured ones (in Carrier and Wei, arXiv:cond-mat/0403409), while its gaps are usually too narrow, and its spin splittings have had only one test against measurement (Sakano et al., arXiv:1205.3005)."}, "notes": ["The bands, and so the gap, were made self-consistent with spin–orbit coupling, with no atom moved.", "The crystal has an inversion, which with time reversal keeps every level twofold, so no band's spins are split.", "The remaining notes are on the crystal's structure and ground state.", "The gap of a halide in r²SCAN+rVV10 is typically 25 to 35% too narrow, by our tests."], "structure": {"cell": {"a": 7.238, "c": 8.927}, "sites": [["Cs", "2d", "1/3", "2/3", 0.3266], ["Rb", "1a", 0, 0, 0], ["As", "2d", "1/3", "2/3", 0.8136], ["Cl", "3e", 0.5, 0, 0], ["Cl", "6i", 0.1757, 0.8243, 0.6722]], "relaxed_in": "r²SCAN+rVV10", "starting_structure": "a calculated one, made by putting other elements into a structure from the Materials Project or the Crystallography Open Database and relaxing it with the learned potential PET-OMat"}, "values": {"r²SCAN_gap_without_the_coupling_eV": 2.63, "r²SCAN_gap_with_the_coupling_eV": 2.61, "valence_top_at": "Γ", "conduction_bottom_at": "Γ", "valence_spin_splitting_meV": 0, "valence_spin_splitting_coefficient_α_eV_Å": 0, "conduction_spin_splitting_meV": 0, "conduction_spin_splitting_coefficient_α_eV_Å": 0}, "ground_state": {"method": "r²SCAN+rVV10", "program": "dft", "energy_above_hull_meV_per_atom": 3, "magnetic_order": "none"}, "notes_on_the_results": {"notes": ["Without the coupling, neither edge is a threefold level that lies clear of the other bands, so no split-off energy is given."]}, "run_times": {"this_property": ["r²SCAN single point, 2 runs (14 atoms): 14 s (36 k-points) and 18 s (5×5×5 k-mesh) on 4 vCPUs (Intel Xeon).", "r²SCAN single point with band energies, 3 runs (14 atoms, 36 k-points): from 13 s (bands at 11 k-points) to 23 s (bands at 24 k-points) on 4 vCPUs (Intel Xeon), summing to 55 s.", "r²SCAN+SOC single point with band energies (14 atoms, 36 k-points, with a search for the band edges over many further k-points): 20 s on 16 vCPUs (Intel Xeon).", "Together these used 11 vCPU-minutes."]}}